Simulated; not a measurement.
{"formula": "ZrTi4Ga2", "space_group": "Cmmm", "property": "a calculation that gave no result", "of": {"calculation": "magnetocrystalline anisotropy", "settings": {"functional": "r2SCAN", "self-consistent": false}}, "method": {"name": "magnetocrystalline anisotropy, for the crystal as relaxed in r²SCAN", "program": "dft"}, "caution": "The crystal's structure or ground state is in some doubt; see the notes after the results.", "structure": {"cell": {"a": 4.089, "b": 16.806, "c": 3.607}, "sites": [["Zr", "2a", 0, 0, 0], ["Ti", "4i", 0, 0.3114, 0], ["Ti", "4j", 0, 0.1766, 0.5], ["Ga", "4j", 0, 0.4292, 0.5]], "relaxed_in": "r²SCAN", "starting_structure": "a calculated one from the Alexandria database"}, "ground_state": {"method": "r²SCAN", "program": "dft", "energy_above_hull_meV_per_atom": 84, "magnetic_order": "antiferromagnetic"}, "notes_on_the_results": {"notes": ["The anisotropy is not settled, since the spins' response to spin–orbit coupling could not be solved.", "The remaining notes are on the crystal's structure and ground state.", "Only some starts reach its moments, and DFT often gives such a metal moments that the real one lacks, so this one's may not be real."]}, "run_times": {"this_calculation": ["r²SCAN single point with force-theorem magnetic anisotropy, stopped by an error (14 atoms, 200 k-points, spin-polarised): 1.9 min on 16 vCPUs (Intel Xeon)."]}}